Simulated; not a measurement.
{"formula": "Na2Ti3O7", "space_group": "P2_1/m", "property": "Bader charges", "method": {"name": "r²SCAN, with Bader's analysis of the density", "program": "our DFT code", "known_error": "In our tests on over 100 crystals, our DFT code's and VASP's mean charges of an element differed by 0.01 e in the median, and by about 0.3 e at most, in perchlorates, where our DFT code's match a calculation with all the electrons."}, "notes": ["Sites are numbered by element in the order of the structure's list, and are given only where an element's atoms differ by 0.05 e or more.", "A Bader charge is not an oxidation state: in a salt it's usually smaller, and in an alloy it also counts how the atoms share the space.", "Our own script averages the atoms' charges, and gives any maximum of the density on a bond between two like atoms of a non-metal or metalloid to those atoms.", "The remaining notes are on the crystal's structure and ground state.", "In a wide-gap oxide of Ti, V, Nb, Ta, Mo or W, the gap in r²SCAN is typically 0 to 15% below the measured edge of absorption, by our tests."], "values": {"mean_charges_e": {"Na": 0.89, "Ti": 2.3, "O": -1.24}, "charges_of_unlike_sites_e": {"O1": -1.26, "O2": -1.29, "O3": -1.29, "O4": -1.18, "O5": -1.22, "O6": -1.25, "O7": -1.19}, "mean_basin_volumes_Å3": {"Na": 9.0, "Ti": 7.0, "O": 15.1}}, "structure": {"cell": {"a": 8.553, "b": 3.785, "c": 9.135, "beta": 101.77}, "sites": [["Na", "2e", -0.001, 0.25, 0.1583], ["Na", "2e", 0.1818, 0.25, 0.5872], ["Ti", "2e", 0.5309, 0.25, 0.28], ["Ti", "2e", 0.6474, 0.25, 0.9851], ["Ti", "2e", 0.7496, 0.25, 0.676], ["O", "2e", 0.3034, 0.25, 0.3169], ["O", "2e", 0.415, 0.25, 0.0436], ["O", "2e", 0.5152, 0.25, 0.7534], ["O", "2e", 0.6497, 0.25, 0.4625], ["O", "2e", 0.7188, 0.25, 0.1878], ["O", "2e", 0.8255, 0.25, 0.909], ["O", "2e", 0.9446, 0.25, 0.6536]], "relaxed_in": "r²SCAN", "starting_structure": "a measured one from the Crystallography Open Database"}, "ground_state": {"method": "r²SCAN", "program": "our DFT code", "energy_above_hull_meV_per_atom": 8, "magnetic_order": "none"}, "run_times": {"this_property": ["Our DFT code, r²SCAN single point with Bader charges (24 atoms, 150 k-points): 13 s on 16 vCPUs (AMD EPYC)."]}}